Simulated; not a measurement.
{"formula": "KTl2ZnF5", "space_group": "Immm", "property": "spin–orbit splittings at the band edges", "method": {"name": "r²SCAN with spin–orbit coupling", "program": "dft", "known_error": "In our tests on 11 semiconductors with no atom heavier than tellurium, r²SCAN's split-off energies were typically 5% under the measured ones (in Carrier and Wei, arXiv:cond-mat/0403409), while its gaps are usually too narrow, and its spin splittings have had only one test against measurement (Sakano et al., arXiv:1205.3005)."}, "notes": ["The bands, and so the gap, were made self-consistent with spin–orbit coupling, with no atom moved.", "The crystal has an inversion, which with time reversal keeps every level twofold, so no band's spins are split.", "Coordinates of k are in the reciprocal axes of the conventional cell.", "The remaining notes are on the crystal's structure and ground state.", "Without spin–orbit coupling, the gap in r²SCAN of a halide of Tl or Pb is typically about 10% too narrow.", "With spin–orbit coupling a gap in r²SCAN is usually too narrow, so it needn't be nearer the real one than the gap without."], "values": {"r²SCAN_gap_without_the_coupling_eV": 3.65, "r²SCAN_gap_with_the_coupling_eV": 3.49, "valence_top_at": "zone-boundary point k = (0.5, 0.5, 0)", "conduction_bottom_at": "zone-boundary point k = (0.5, 0.5, 0)", "valence_spin_splitting_meV": 0, "valence_spin_splitting_coefficient_α_eV_Å": 0, "conduction_spin_splitting_meV": 0, "conduction_spin_splitting_coefficient_α_eV_Å": 0}, "structure": {"cell": {"a": 3.983, "b": 6.014, "c": 13.21}, "sites": [["K", "2a", 0, 0, 0], ["Tl", "4j", 0.5, 0, 0.2921], ["Zn", "2c", 0.5, 0.5, 0], ["F", "2d", 0.5, 0, 0.5], ["F", "8l", 0, 0.2369, 0.3901]], "relaxed_in": "r²SCAN", "starting_structure": "a calculated one from the Alexandria database"}, "ground_state": {"method": "r²SCAN", "program": "dft", "energy_above_hull_meV_per_atom": 46, "magnetic_order": "none"}, "notes_on_the_results": {"notes": ["Without the coupling, neither edge is a threefold level that lies clear of the other bands, so no split-off energy is given."]}, "run_times": {"this_property": ["r²SCAN+SOC single point with band energies (9 atoms, 60 k-points, with a search for the band edges over many further k-points): 9 s on 16 vCPUs (Intel Xeon)."]}}